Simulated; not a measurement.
{"material": "amorphous In₀.₅Ta₀.₅O₁.₇₁N₀.₁₉ on 4H-SiC", "family": "amorphous insulators on GaN and silicon carbide", "design": {"channel": "4H-SiC", "host": "In", "guest": "Ta", "share": 0.5, "nitrogen": 0.1}, "what": "one cell of amorphous In₀.₅Ta₀.₅O₁.₇₁N₀.₁₉", "formula": "In18Ta18N6O63", "method": "Quenched from the melt with the learned potential PET-MAD, which also gave the vibrations, and relaxed with its cell in r²SCAN (our DFT code). The gap with vibrations is from one snapshot, so its difference from the gap at rest is noisy. A gap is at Γ. It passes over one filled level for every 20 anions, and up to as many empty ones that are spread over fewer than ten atoms. The optical permittivity is from r²SCAN in VASP.", "check_against_measurements": {"summary": "Barriers for holes were compared with 18 photoemission values from three groups, mostly of simple oxides on GaN. A change of insulator within one group's values was 0.63 eV off, against 1.03 eV for predicting no change, but among the metal oxides alone it was hardly better than predicting no change. Barriers for electrons failed the same check (1.6 eV off, no better than no change), and oxynitrides, the interface's own dipole and the other properties are unchecked.", "properties": {"barrier for holes": {"bar": "missed, with an error in a change of 0.63 eV, where 0.5 was allowed and predicting no change gives 1.03", "least_change_taken_as_resolved": "0.65 eV"}}, "failed": {"barrier for electrons": "an error in a change of 1.63 eV, against a bar of 0.50 and 1.60 for predicting no change"}}, "caveats": ["By our own rule, a cell is partly crystallised if its cations' strongest Bragg peak is over half a perfect crystal's. Glassy ones have 0.15 to 0.4 of it, and some lie between.", "The hybrid's gaps of these glasses can miss those of real films by about 2 eV either way. Silica's is 9.9 eV against a measured 8.9 (Afanas'ev and Stesmans, 2000), and MgO's barriers on GaN are 2.3 eV for holes and 0.1 for electrons, against a measured 1.2 and 2.8 (Supardan and colleagues, 2019)."], "caution": "Some of these results are doubtful; see the notes after them.", "quench_ps": 15.0, "partly_crystallised": false, "density_g_cm3": 7.204, "optical_permittivity_zz": 4.348, "gap_ev": {"r2scan": 2.828, "hse06": 3.772, "dielectric_dependent_pbe0": 4.334, "dielectric_dependent_pbe0_with_vibrations": 4.145}, "cations": {"In": {"anions_around": 5.056, "median_bond_angstrom": 2.15}, "Ta": {"anions_around": 5.778, "median_bond_angstrom": 1.986}}, "largest_force_left_ev_angstrom": 0.032, "structure_from_learned_potential": {"lattice_angstrom": [[11.432, 0.0, 0.0], [0.0, 11.432, 0.0], [0.0, 0.0, 11.432]], "sites_fractional": [["O", 0.005, 0.9483, 0.525], ["In", 0.9611, 0.0508, 0.3786], ["Ta", 0.1222, 0.4429, 0.9082], ["Ta", 0.7326, 0.7647, 0.1222], ["In", 0.6844, 0.7249, 0.6171], ["In", 0.1862, 0.2265, 0.4207], ["O", 0.642, 0.5353, 0.5872], ["O", 0.4098, 0.2944, 0.8894], ["O", 0.8499, 0.6334, 0.6496], ["N", 0.987, 0.427, 0.0205], ["O", 0.3433, 0.9928, 0.2251], ["O", 0.7843, 0.0181, 0.3584], ["O", 0.96, 0.188, 0.0073], ["Ta", 0.6381, 0.0538, 0.8365], ["O", 0.4859, 0.1182, 0.7588], ["Ta", 0.3716, 0.9918, 0.8052], ["In", 0.2345, 0.6023, 0.6618], ["Ta", 0.6139, 0.4523, 0.4498], ["In", 0.4236, 0.8969, 0.0901], ["In", 0.8155, 0.2971, 0.9873], ["O", 0.6996, 0.0888, 0.6887], ["O", 0.5688, 0.7597, 0.4738], ["O", 0.1414, 0.2568, 0.5916], ["O", 0.3018, 0.9075, 0.928], ["N", 0.7371, 0.5006, 0.3571], ["In", 0.4912, 0.6977, 0.8585], ["Ta", 0.3058, 0.6283, 0.1265], ["O", 0.0675, 0.2942, 0.8053], ["O", 0.4086, 0.2892, 0.6003], ["Ta", 0.1495, 0.5417, 0.4131], ["O", 0.0314, 0.9808, 0.9175], ["O", 0.6454, 0.6713, 0.7779], ["O", 0.3653, 0.1986, 0.3587], ["O", 0.8931, 0.8478, 0.7538], ["O", 0.8706, 0.3678, 0.6697], ["Ta", 0.6825, 0.8999, 0.3919], ["O", 0.5398, 0.9549, 0.3299], ["Ta", 0.5504, 0.2128, 0.6197], ["Ta", 0.9795, 0.6985, 0.7397], ["O", 0.2302, 0.0435, 0.4463], ["O", 0.0233, 0.5411, 0.8069], ["O", 0.0199, 0.449, 0.3279], ["N", 0.0684, 0.1808, 0.2841], ["Ta", 0.3901, 0.3531, 0.275], ["Ta", 0.4184, 0.7054, 0.4106], ["O", 0.9147, 0.1619, 0.5339], ["O", 0.4986, 0.5169, 0.8882], ["O", 0.1891, 0.6049, 0.243], ["O", 0.2411, 0.4545, 0.7731], ["Ta", 0.3315, 0.1948, 0.9971], ["O", 0.4789, 0.5414, 0.4057], ["O", 0.673, 0.1905, 0.9204], ["O", 0.6037, 0.8567, 0.0938], ["O", 0.1915, 0.0941, 0.0324], ["O", 0.034, 0.676, 0.3955], ["In", 0.7491, 0.4906, 0.7272], ["O", 0.3241, 0.7024, 0.788], ["In", 0.0649, 0.7547, 0.2225], ["Ta", 0.5623, 0.3753, 0.9017], ["O", 0.5241, 0.9116, 0.8264], ["O", 0.7623, 0.9656, 0.8903], ["O", 0.2547, 0.1343, 0.8258], ["In", 0.8697, 0.9942, 0.6397], ["O", 0.9114, 0.6649, 0.1754], ["O", 0.7387, 0.438, 0.8998], ["N", 0.2813, 0.6374, 0.4823], ["O", 0.104, 0.4946, 0.5583], ["O", 0.4108, 0.7204, 0.0235], ["O", 0.3515, 0.8654, 0.4501], ["O", 0.6779, 0.6118, 0.127], ["In", 0.1759, 0.8872, 0.547], ["Ta", 0.3964, 0.0259, 0.3965], ["In", 0.9946, 0.3294, 0.1918], ["O", 0.3813, 0.4855, 0.172], ["O", 0.2552, 0.4002, 0.3682], ["O", 0.9649, 0.1181, 0.7565], ["O", 0.743, 0.8843, 0.5507], ["O", 0.6402, 0.2951, 0.5089], ["N", 0.1118, 0.7483, 0.6604], ["O", 0.7447, 0.7837, 0.2965], ["O", 0.4959, 0.08, 0.519], ["O", 0.865, 0.8872, 0.0966], ["O", 0.6046, 0.3283, 0.738], ["In", 0.9153, 0.5933, 0.0029], ["In", 0.6777, 0.4414, 0.188], ["In", 0.1976, 0.76, 0.9102], ["Ta", 0.0746, 0.1442, 0.9053], ["O", 0.188, 0.2999, 0.9756], ["O", 0.5488, 0.3526, 0.3058], ["O", 0.3586, 0.2562, 0.1445], ["O", 0.4386, 0.0684, 0.9873], ["N", 0.0133, 0.7387, 0.9165], ["O", 0.0571, 0.9241, 0.2744], ["In", 0.89, 0.583, 0.3432], ["In", 0.1688, 0.0419, 0.2039], ["O", 0.3984, 0.7215, 0.2498], ["O", 0.5859, 0.3564, 0.0612], ["In", 0.2765, 0.2886, 0.72], ["O", 0.2147, 0.5587, 0.9933], ["Ta", 0.903, 0.8754, 0.9372], ["Ta", 0.9802, 0.2541, 0.6525], ["O", 0.8126, 0.322, 0.166], ["O", 0.2964, 0.9448, 0.6762], ["O", 0.7937, 0.7267, 0.9631], ["O", 0.2014, 0.7747, 0.1003]]}, "structure_after_r2scan": {"lattice_angstrom": [[11.179, -0.086, -0.249], [-0.086, 11.284, 0.079], [-0.249, 0.079, 11.732]], "sites_fractional": [["O", 0.0034, 0.9428, 0.5202], ["In", 0.9681, 0.0561, 0.381], ["Ta", 0.1207, 0.4427, 0.907], ["Ta", 0.7403, 0.7618, 0.125], ["In", 0.678, 0.7259, 0.6141], ["In", 0.1984, 0.2319, 0.4385], ["O", 0.626, 0.5351, 0.5777], ["O", 0.411, 0.2939, 0.8922], ["O", 0.8411, 0.6295, 0.6424], ["N", 0.9899, 0.4238, 0.0227], ["O", 0.3437, 0.9982, 0.2273], ["O", 0.7878, 0.0214, 0.3484], ["O", 0.9597, 0.1736, 0.0044], ["Ta", 0.6364, 0.0568, 0.8394], ["O", 0.4796, 0.1182, 0.7613], ["Ta", 0.3622, 0.9892, 0.8057], ["In", 0.2389, 0.6017, 0.6634], ["Ta", 0.6117, 0.4486, 0.4444], ["In", 0.4291, 0.903, 0.0983], ["In", 0.8237, 0.2978, 0.9911], ["O", 0.6924, 0.0941, 0.6944], ["O", 0.5704, 0.7475, 0.4621], ["O", 0.1413, 0.2591, 0.6011], ["O", 0.2957, 0.9083, 0.927], ["N", 0.741, 0.4958, 0.3622], ["In", 0.4966, 0.7071, 0.8651], ["Ta", 0.308, 0.6366, 0.127], ["O", 0.0524, 0.2942, 0.81], ["O", 0.3995, 0.2793, 0.5986], ["Ta", 0.148, 0.545, 0.4121], ["O", 0.038, 0.9718, 0.911], ["O", 0.6366, 0.6681, 0.7677], ["O", 0.3672, 0.2017, 0.359], ["O", 0.8849, 0.8429, 0.7512], ["O", 0.8617, 0.366, 0.6619], ["Ta", 0.691, 0.8984, 0.3846], ["O", 0.541, 0.9534, 0.3348], ["Ta", 0.55, 0.2079, 0.6215], ["Ta", 0.9735, 0.6929, 0.7357], ["O", 0.2348, 0.0443, 0.4531], ["O", 0.0152, 0.5343, 0.8031], ["O", 0.0151, 0.4645, 0.3241], ["N", 0.0746, 0.1917, 0.2955], ["Ta", 0.3914, 0.3646, 0.2779], ["Ta", 0.4154, 0.704, 0.4036], ["O", 0.9103, 0.1574, 0.5375], ["O", 0.5016, 0.5237, 0.897], ["O", 0.2029, 0.6171, 0.2525], ["O", 0.2383, 0.4534, 0.7773], ["Ta", 0.3373, 0.1951, 0.0059], ["O", 0.4662, 0.5225, 0.3803], ["O", 0.6766, 0.1956, 0.9184], ["O", 0.6136, 0.8645, 0.1114], ["O", 0.1953, 0.0934, 0.0354], ["O", 0.0414, 0.6893, 0.3919], ["In", 0.7367, 0.4825, 0.7197], ["O", 0.3232, 0.7032, 0.794], ["In", 0.0652, 0.7637, 0.2169], ["Ta", 0.5661, 0.3806, 0.9041], ["O", 0.5208, 0.9105, 0.8341], ["O", 0.762, 0.9639, 0.8913], ["O", 0.2517, 0.131, 0.8297], ["In", 0.875, 0.9902, 0.6363], ["O", 0.9124, 0.6597, 0.1695], ["O", 0.7478, 0.4459, 0.898], ["N", 0.2925, 0.6318, 0.4914], ["O", 0.1045, 0.4953, 0.5526], ["O", 0.4144, 0.7275, 0.0265], ["O", 0.3464, 0.8598, 0.4401], ["O", 0.6766, 0.6096, 0.1363], ["In", 0.1749, 0.877, 0.5407], ["Ta", 0.3962, 0.0289, 0.3938], ["In", 0.0014, 0.3391, 0.1977], ["O", 0.3775, 0.486, 0.1636], ["O", 0.2509, 0.4025, 0.3661], ["O", 0.966, 0.1125, 0.7528], ["O", 0.7388, 0.8884, 0.544], ["O", 0.6368, 0.2945, 0.5151], ["N", 0.1077, 0.7426, 0.6599], ["O", 0.7631, 0.7773, 0.3013], ["O", 0.5, 0.0778, 0.5203], ["O", 0.8826, 0.8795, 0.0922], ["O", 0.5982, 0.3358, 0.7397], ["In", 0.8998, 0.5848, 0.9965], ["In", 0.6824, 0.433, 0.1945], ["In", 0.1929, 0.7554, 0.9094], ["Ta", 0.0732, 0.1416, 0.9034], ["O", 0.19, 0.2973, 0.9693], ["O", 0.5548, 0.3396, 0.302], ["O", 0.3582, 0.2599, 0.1489], ["O", 0.4464, 0.0688, 0.9959], ["N", 0.0035, 0.728, 0.9107], ["O", 0.0624, 0.9323, 0.2756], ["In", 0.8824, 0.6044, 0.3422], ["In", 0.1678, 0.0601, 0.2057], ["O", 0.4084, 0.7298, 0.244], ["O", 0.5935, 0.3546, 0.0582], ["In", 0.286, 0.2882, 0.73], ["O", 0.2118, 0.5629, 0.9915], ["Ta", 0.9037, 0.8715, 0.934], ["Ta", 0.9773, 0.2557, 0.6529], ["O", 0.8181, 0.317, 0.1662], ["O", 0.2918, 0.94, 0.6749], ["O", 0.7781, 0.7276, 0.9663], ["O", 0.1973, 0.775, 0.0954]]}, "notes_on_the_results": {"known_limit": "Against 12 measured cases on GaN and SiC, ten of this method's conduction edges were within about 0.8 eV, as often high as low. MgO's was about 3 eV too low, and that of an oxide of Al and Ti 1.5 eV too high. So a change in the barrier for electrons between insulators was no better than predicting none. "}, "run_times": ["r²SCAN and HSE06 on the channel's crystal in our DFT code (8 atoms): 8 s on 16 vCPUs (Intel Xeon).", "melt, quench and vibrations of the glass with PET-MAD, 6 runs (105 atoms): 2,092 to 3,277 s each on 4 vCPUs (AMD EPYC).", "r²SCAN relaxation of the glass in our DFT code, 6 runs (105 atoms): 277 to 630 s each on 16 vCPUs (AMD EPYC, Intel Xeon).", "levels of the glass in our DFT code, once with HSE06 and twice with dielectric-dependent PBE0, 6 runs (105 atoms): 252 to 620 s each on 16 vCPUs (AMD EPYC, Intel Xeon).", "melt and quench of the insulator on the channel with PET-MAD, 10 runs (278 atoms): 960 to 1,869 s each on 16 vCPUs (AMD EPYC, Intel Xeon).", "r²SCAN relaxation of the stack in our DFT code, 10 runs (374 atoms): 170 to 599 s each on 16 vCPUs (AMD EPYC, Intel Xeon)."]}